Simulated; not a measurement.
{"formula": "CaRhF6", "space_group": "R-3", "property": "electric field gradients and quadrupole couplings", "method": {"name": "r²SCAN", "program": "dft", "known_error": "In our tests on 74 crystals, none a known magnet or with a U, 83 quadrupole couplings lay typically 10% from the measured ones, but small ones can be far off, and in four salts with nearly degenerate d orbitals Fe's Mössbauer splittings were mostly 1.6 to 3 times too large."}, "notes": ["The gradients are for atoms at rest. Vzz is the tensor's principal value of largest size. A coupling is the size of eQVzz/h, for the isotope's tabulated quadrupole moment Q (Stone, IAEA, INDC(NDS)-0833, 2021).", "The gradients are those of the magnetic state, whose order, uneven filling of the orbitals or slight distortion can give a site a gradient or an asymmetry that the structure's symmetry forbids. Where it makes a site's atoms differ, the largest is given. An NQR line leaves out the hyperfine field of that order, which would split it.", "The remaining notes are on the crystal's structure and ground state.", "r²SCAN can choose the wrong magnetic order, or give one to a crystal that really has none."], "caution": "The crystal's structure or ground state is in some doubt; see the notes after the results.", "values": {"sites": {"Ca": {"Vzz_1e21_V_per_m2": -0.54, "asymmetry": 0.0, "Vzz_axis": "along c", "isotope": "43Ca", "quadrupole_coupling_size_MHz": 0.536, "highest_NQR_line_MHz": 0.115}, "Rh": {"Vzz_1e21_V_per_m2": 24.3, "asymmetry": 0.0}, "F": {"Vzz_1e21_V_per_m2": 16.8, "asymmetry": 0.2}}}, "structure": {"cell": {"a": 5.253, "c": 14.627}, "sites": [["Ca", "3a", 0, 0, 0], ["Rh", "3b", 0, 0, 0.5], ["F", "18f", -0.0042, 0.2928, 0.4231]], "relaxed_in": "r²SCAN", "starting_structure": "a calculated one from the Materials Project"}, "ground_state": {"method": "r²SCAN", "program": "dft", "energy_above_hull_meV_per_atom": 0, "magnetic_order": "ferromagnetic", "kind_of_order_is_decided_in_this_method": false}, "notes_on_the_results": {"notes": ["The remaining notes are on the crystal's structure and ground state.", "Learned potentials relaxed some other structures of this formula and put them higher, and DFT didn't calculate them, so one may still be lower.", "The magnetic order is undecided, since the lowest states are too close to rank with confidence.", "The gap depends on the order: in r²SCAN and on the same k-points, another state, with opposed spins and no net moment, has a gap that is 0.12 eV wider.", "Without a U, the gap in r²SCAN of a compound with moments on an open d shell can be several times too narrow.", "The ground state leaves out spin–orbit coupling, which is strong on Rh, and can change or remove the moments, and with them the order and any gap."]}, "run_times": {"this_property": ["r²SCAN single point with electric field gradients (8 atoms, 400 k-points, spin-polarised): 36 s on 4 vCPUs (Intel Xeon)."]}}